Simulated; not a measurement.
{"formula": "PrCd", "space_group": "Pm-3m", "property": "Raman spectrum", "method": {"name": "harmonic modes at Γ, from force constants by displacements in r²SCAN", "program": "Our DFT code, with our own scripts for the modes and their symmetries", "known_error": "In our tests on 8 metals, half of 23 measured Raman lines were met within 2.1%, but three were 13 to 15% off."}, "notes": ["Scattering by magnons is left out.", "The k-points can move a metal's low modes far: in our tests a denser mesh raised one by half in one metal, and made a large imaginary one real in another.", "Our tests of these vibrations against measurement had no crystal with a partly filled 4f shell in the core.", "The remaining notes are on the crystal's structure and ground state.", "Pr is calculated as trivalent, with its 4f electrons held in the core, so their moment and levels are left out. Its PAW file is pslibrary's, regenerated with an added f projector that was set by agreement with VASP."], "caution": "The crystal's structure or ground state is in some doubt; see the notes after the results.", "structure": {"cell": {"a": 3.871}, "sites": [["Pr", "1a", 0, 0, 0], ["Cd", "1b", 0.5, 0.5, 0.5]], "relaxed_in": "r²SCAN", "starting_structure": "a measured one from the Crystallography Open Database"}, "values": {"lines_allowed_by_symmetry": 0, "strongest_line_cm-1": null, "strongest_line_percent_of_area": null, "strongest_line_efficiency_1e-9_per_cm_per_sr": 0, "total_efficiency_1e-9_per_cm_per_sr": 0, "lines": [], "optical_modes_by_where_symmetry_allows_them": {"infrared": "T1u"}}, "ground_state": {"method": "r²SCAN", "program": "our DFT code", "energy_above_hull_meV_per_atom": 0, "magnetic_order_without_4f_moments": "ferromagnetic"}, "notes_on_the_results": {"notes": ["There is no first-order Raman line. Weaker scattering by pairs of phonons isn't calculated.", "A separate calculation of its harmonic spectrum, by frozen waves, found no imaginary mode at its own wavevectors.", "The remaining notes are on the crystal's structure and ground state.", "DFT often gives a metal weak moments, outside its 4f shells, that the real one lacks, so this one's may not be real. In the real crystal, ordered 4f spins can induce such weak moments, and set their order."]}, "run_times": {"this_property": ["Our DFT code, r²SCAN finite-difference Γ-point phonons with their ground state (2 atoms, 3,456 k-points, spin-polarised): 34 s on 16 vCPUs (Intel Xeon)."]}}